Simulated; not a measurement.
{"formula": "HfO(SO4)", "space_group": "Pnma", "property": "spin–orbit splittings at the band edges", "method": {"name": "r²SCAN with spin–orbit coupling", "program": "dft", "known_error": "In our tests on 11 semiconductors with no atom heavier than tellurium, r²SCAN's split-off energies were typically 5% under the measured ones (in Carrier and Wei, arXiv:cond-mat/0403409), while its gaps are usually too narrow, and its spin splittings have had only one test against measurement (Sakano et al., arXiv:1205.3005)."}, "notes": ["The bands, and so the gap, were made self-consistent with spin–orbit coupling, with no atom moved.", "The crystal has an inversion, which with time reversal keeps every level twofold, so no band's spins are split.", "The remaining notes are on the crystal's structure and ground state.", "The gap in r²SCAN is typically 20 to 30% too narrow, by our tests."], "values": {"r²SCAN_gap_without_the_coupling_eV": 4.82, "r²SCAN_gap_with_the_coupling_eV": 4.75, "valence_top_at": "Γ", "conduction_bottom_at": "Γ", "valence_spin_splitting_meV": 0, "valence_spin_splitting_coefficient_α_eV_Å": 0, "conduction_spin_splitting_meV": 0, "conduction_spin_splitting_coefficient_α_eV_Å": 0}, "structure": {"cell": {"a": 11.591, "b": 5.527, "c": 6.923}, "sites": [["Hf", "4c", 0.0606, 0.25, 0.1619], ["S", "4c", 0.3461, 0.25, 0.9737], ["O", "4a", 0, 0, 0], ["O", "4c", 0.2247, 0.25, 0.037], ["O", "4c", 0.4191, 0.25, 0.1483], ["O", "8d", 0.1323, 0.5304, 0.3617]], "relaxed_in": "r²SCAN", "starting_structure": "a guess, made by putting other elements into another crystal's structure, and relaxing or resizing it with learned potentials"}, "ground_state": {"method": "r²SCAN", "program": "dft", "energy_above_hull_meV_per_atom": 8, "magnetic_order": "none"}, "notes_on_the_results": {"notes": ["Without the coupling, neither edge is a threefold level that lies clear of the other bands, so no split-off energy is given."]}, "run_times": {"this_property": ["r²SCAN+SOC single point with band energies (28 atoms, 24 k-points, with a search for the band edges over many further k-points): 30 s on 16 vCPUs (AMD EPYC)."]}}